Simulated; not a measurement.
{"subject": "Diffusion of one N adatom on Pt(111)", "series": ["Adatoms on Pt(111), in which the adatom changes", "N adatoms on metals' close-packed faces, in which the substrate's metal changes"], "substrate": "The cell has Pt₆₄ and one adatom, in 11.10 × 11.10 Å at 60°, and is 22.3 Å high. It was cut from the fcc crystal (a = 3.926 Å in r²SCAN+rVV10), with close-packed rows along x, and its lowest 32 atoms are held. The clean slab was relaxed in each semilocal method, also from one random shake, which found nothing lower by over 0.02 eV. No other reconstruction was tried, whatever the real face does.", "method": {"r²SCAN+rVV10": "Plane-wave PAW in the DFT code, with a cutoff of 570 eV (the middle of a smooth one), 3 × 3 k-points centred on Γ, Gaussian smearing of 0.15 eV extrapolated to zero, and a dipole correction. Sites and saddles were run without spin, unless a test of each found a lower magnetic state. Each site and saddle is converged to 0.03 eV/Å on DFT's own forces, and each saddle's DFT curvature along its path is negative or nearly zero, unless a doubt says otherwise. Forces had an SCF tolerance of 1e-6 eV an atom, which is looser than the default. Each energy had the default, and the program's search for lower electronic states.", "PBEsol": "Converged in the same way at its own lattice constant (-0.2%), with a cutoff of 510 eV. Its points began at r²SCAN+rVV10's, and it had no search of its own for other sites or paths.", "RPBE": "Converged in the same way at its own lattice constant (+1.7%), with a cutoff of 510 eV. Its points began at r²SCAN+rVV10's, and it had no search of its own for other sites or paths.", "search": "The learned potential PET-MAD-S v1.6.0, corrected to this case's 13 r²SCAN+rVV10 points, proposed the structures. From 6 unlike places it found 2 sites and traced 2 paths between sites. Exchange with the surface's atoms isn't covered. Every energy here is DFT's, but which sites a saddle joins, and the stability of each point in other directions, rest on that corrected potential.", "left_out": "The energies have no zero-point or thermal part, and no spin–orbit coupling. The cell is neutral, and the surface has no defects but those named."}, "known_errors": ["Against 87 measured barriers on flat faces, mostly of metals, r²SCAN+rVV10's median error is 26% (0.08 eV), more often too high than too low, which misses our mark of 20%. Between cases that share an adatom or a substrate and differ by over 0.1 eV, it has the right order in 169 of 186 pairs, with a mean error of 47% of the mean difference. The measurements have errors too, and those of different laboratories sometimes differ severalfold. On the 67 that all three have, the median errors are 25% in r²SCAN+rVV10, 26% in PBEsol and 19% in RPBE.", "Against 26 measured adsorption energies of metal atoms, nearly all on metals, r²SCAN+rVV10's median error is 26% (0.53 eV; always guessing the measured median gives 15%), and it binds too strongly in 21. That misses our mark of 10%.", "A harder search from other starts, begun on another potential, was made for 24 random cases of this sort. It changed none of 31 barriers by over 0.03 eV, and 2 more had a value in only one of the searches. Rearranged structures are only met by chance, and it met one over 0.1 eV below the usual search's lowest in 1 of those cases. In one its lowest site was 1.6 eV (20%) higher.", "In 15 random cases on flat metals, two more layers with a finer k-mesh and more vacuum changed barriers by a mean of 0.01 eV (2% of their mean size) and at most 0.03 eV, and adsorption energies by a mean of 0.04 eV (1% or less of their mean size) and at most 0.14 eV. In 1 case the larger cell gave no barrier. In one more the two cells' lowest sites were unlike structures, 2.8 eV apart.", "In 11 random cases on flat metals, a wider cell changed barriers by a mean of 0.01 eV (3% of their mean size) and at most 0.07 eV, and adsorption energies by a mean of 0.04 eV (1% of their mean size) and at most 0.11 eV. In one more the two cells' lowest sites were unlike structures, 1.1 eV apart."], "meanings": "An adsorption energy is from the clean slab and the free atom, and is negative where the atom binds. A barrier for hopping is the highest saddle on the lowest route that was found from the adatom's lowest site to a copy of it, less that site's energy. A structure counts as rearranged, and not as a site, if an atom of the slab has left its place, or if the adatom lies over 2 Å below where it would touch the slab from above (by covalent radii).", "doubts": ["Some of these results are doubtful; see the notes after them."], "energies_eV": {"barrier for hopping, in the easiest direction": {"r²SCAN+rVV10": 0.873, "PBEsol": 0.855, "RPBE": 0.756}, "adsorption energy": {"r²SCAN+rVV10": -4.624, "PBEsol": -5.339, "RPBE": -4.491}}, "agreement_between_methods": ["The barrier for hopping spans 0.117 eV among these 3 methods, or 14% of their mean size.", "The adsorption energy spans 0.848 eV among these 3 methods, or 18% of their mean size.", "They agree on the sign of each energy that more than one of them gives."], "rates_per_second": {"about": "At 25, 100, 250 and 400 °C, for crossing one copy of that saddle from the site that its barrier counts from, by transition-state theory with no tunnelling or recrossing. Every method takes r²SCAN+rVV10's prefactors, which treat the adatom alone, on a held slab, as a quantum harmonic oscillator. The prefactors haven't been checked against measurements, and an error of 0.1 eV in a barrier changes a rate 49-fold at 25 °C and 5.6-fold at 400 °C.", "hopping, in the easiest direction": {"prefactor": "1.1e13, 1.1e13, 1.1e13, 1.1e13 (from vibrations of 13.8, 15.4 and 15.5 THz at the site, and 17.2 and 18.3 THz across the saddle)", "r²SCAN+rVV10": "1.9e-2, 1.7e1, 4.1e4, 3.1e6", "PBEsol": "3.9e-2, 3.0e1, 6.1e4, 4.2e6", "RPBE": "1.8e0, 6.6e2, 5.5e5, 2.3e7", "fastest_over_slowest": "95, 38, 13, 7.5"}}, "routes_in_r²SCAN+rVV10": {"barrier for hopping, in the easiest direction": "Routes of this height span the whole plane. On the corrected potential one of them has 2 moves, of 1.6 and 1.6 Å, and advances by (1.4, -2.4) Å."}, "sites_and_saddles_in_r²SCAN+rVV10": {"lowest site": {"place": "an fcc hollow (above no atom of the second layer)", "nearest_neighbours_A": "3 Pt at 1.93", "height_over_the_clean_slab's_outermost_atom_A": 1.03, "most_displaced_atom_of_the_slab": "Pt, by 0.15 Å", "adatom's_Bader_charge_e": -0.64, "adatom's_Hirshfeld_moment_muB": 0.0, "change_in_the_work_function_eV": 0.01, "atoms_around_the_adatom_A": "N 0.00 0.00 0.00; Pt -1.47 -0.85 -0.92; Pt 1.47 -0.85 -0.92; Pt 0.00 1.70 -0.92; Pt 0.00 -3.26 -1.05; Pt 2.83 1.63 -1.05; Pt -2.83 1.63 -1.05; Pt 0.00 -1.60 -3.29; Pt 1.38 0.80 -3.29; Pt -1.38 0.80 -3.29"}, "saddle of the hop": {"energy_over_the_lowest_site_eV": 0.873, "place": "a bridge", "nearest_neighbours_A": "2 Pt at 1.86", "height_over_the_clean_slab's_outermost_atom_A": 1.26, "most_displaced_atom_of_the_slab": "Pt, by 0.17 Å", "adatom's_Bader_charge_e": -0.56, "adatom's_Hirshfeld_moment_muB": 0.0, "change_in_the_work_function_eV": 0.02, "adatom's_rough_share_of_the_motion_along_the_path": 0.85, "atoms_around_the_adatom_A": "N 0.00 0.00 0.00; Pt -0.71 -1.30 -1.12; Pt 0.77 1.27 -1.12; Pt -2.09 1.21 -1.23; Pt 2.18 -1.26 -1.24; Pt -0.66 0.38 -3.51; Pt -0.66 3.63 -1.26; Pt -3.48 -1.24 -1.26; Pt 3.54 1.20 -1.26; Pt 0.74 -3.67 -1.26; Pt 2.10 0.39 -3.51; Pt 0.72 -2.02 -3.51"}, "other site 1": {"energy_over_the_lowest_site_eV": 0.249, "place": "an hcp hollow (above an atom of the second layer)", "nearest_neighbours_A": "3 Pt at 1.94", "height_over_the_clean_slab's_outermost_atom_A": 1.12, "most_displaced_atom_of_the_slab": "Pt, by 0.14 Å", "adatom's_Bader_charge_e": -0.61, "adatom's_Hirshfeld_moment_muB": 0.0, "change_in_the_work_function_eV": 0.0, "atoms_around_the_adatom_A": "N 0.00 0.00 0.00; Pt -1.44 0.83 -1.00; Pt 1.44 0.83 -1.00; Pt 0.00 -1.66 -1.00; Pt 0.00 0.00 -3.39; Pt 0.00 3.27 -1.13; Pt -2.83 -1.63 -1.14; Pt 2.83 -1.63 -1.14"}}, "clean_surface": {"work_function_eV": {"r²SCAN+rVV10": 5.83, "PBEsol": 5.81, "RPBE": 5.55}, "top_layer's_d_band_centre_from_the_Fermi_level_eV": {"r²SCAN+rVV10": {"Pt": -2.36}}}, "free_atom": {"moment_muB": {"r²SCAN+rVV10": 3.0, "PBEsol": 3.0, "RPBE": 3.0}}, "notes_on_the_results": {"doubts": ["For the lowest site, saddle of the hop, other site 1 and clean slab, the program warned in r²SCAN+rVV10 that it couldn't rule out a lower magnetic state."]}, "run_times": ["r²SCAN+rVV10 relaxation of a bulk metal in the DFT code (1 atoms): 10 s on 8 vCPUs (AMD EPYC).", "r²SCAN+rVV10 relaxation of a clean slab (64 atoms): 1,161 s on 16 vCPUs (AMD EPYC).", "search for sites and paths on the learned potential PET-MAD-S v1.6.0 (65 atoms): 140 s on 8 vCPUs (AMD EPYC).", "r²SCAN+rVV10 single points that steer the search in the DFT code, 3 runs (65 atoms): 68 to 430 s each on 16 vCPUs (AMD EPYC, Intel Xeon 6975P-C).", "search for sites and paths on the learned potential PET-MAD-S v1.6.0, corrected to the DFT points so far, 3 runs (65 atoms): 110 to 321 s each on 8 vCPUs (AMD EPYC).", "r²SCAN+rVV10 points that settle a minimum, and its search for lower states, in the DFT code, 2 runs (65 atoms): 1,595 to 1,917 s each on 16 vCPUs (AMD EPYC, Intel Xeon).", "r²SCAN+rVV10 points that settle a saddle, and its search for lower states, in the DFT code (65 atoms): 2,118 s on 16 vCPUs (Intel Xeon 6975P-C).", "r²SCAN+rVV10 single point of a clean slab, with the search for lower states, in the DFT code (64 atoms): 1,027 s on 16 vCPUs (AMD EPYC).", "r²SCAN+rVV10 states of a free atom in the DFT code (1 atoms): 46 s on 8 vCPUs (AMD EPYC).", "r²SCAN+rVV10 single points for the adatom's vibrations in the DFT code, 2 runs (65 atoms): 442 to 521 s each on 16 vCPUs (Intel Xeon).", "PBEsol relaxation of a bulk metal in the DFT code (1 atoms): 7 s on 8 vCPUs (AMD EPYC).", "PBEsol relaxation of a clean slab, 2 runs (64 atoms): 21 to 217 s each on 16 vCPUs (AMD EPYC).", "PBEsol single point of a clean slab, with the search for lower states, in the DFT code (64 atoms): 253 s on 16 vCPUs (AMD EPYC).", "PBEsol states of a free atom in the DFT code (1 atoms): 15 s on 8 vCPUs (AMD EPYC).", "PBEsol points that settle a minimum, and its search for lower states, in the DFT code, 2 runs (65 atoms): 417 to 486 s each on 16 vCPUs (AMD EPYC, Intel Xeon).", "PBEsol points that settle a saddle, and its search for lower states, in the DFT code (65 atoms): 419 s on 16 vCPUs (AMD EPYC).", "RPBE relaxation of a bulk metal in the DFT code (1 atoms): 8 s on 8 vCPUs (AMD EPYC).", "RPBE relaxation of a clean slab, 2 runs (64 atoms): 15 to 217 s each on 16 vCPUs (AMD EPYC).", "RPBE single point of a clean slab, with the search for lower states, in the DFT code (64 atoms): 283 s on 16 vCPUs (AMD EPYC).", "RPBE states of a free atom in the DFT code (1 atoms): 16 s on 8 vCPUs (AMD EPYC).", "RPBE points that settle a minimum, and its search for lower states, in the DFT code, 2 runs (65 atoms): 490 to 673 s each on 16 vCPUs (Intel Xeon).", "RPBE points that settle a saddle, and its search for lower states, in the DFT code (65 atoms): 998 s on 16 vCPUs (Intel Xeon)."]}